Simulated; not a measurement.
{"what": "The passage of one Cs atom through graphene with a single C vacancy.", "series": ["Metals through graphene with a single C vacancy (the metal changes)", "Cs through openings in graphene (the opening changes)"], "method": "Plane-wave PAW DFT in our DFT code, with a smooth cutoff about 390 eV, Gaussian smearing of 0.05 eV, a dipole correction and a search for lower electronic states at each minimum and top. Structures, and every value that names no other method, are from r²SCAN+rVV10 on a shifted 2×2 k-mesh, at its own lattice constant. The values of HSE06+rVV10, rev-vdW-DF2, RPBE are single points at those structures, and not their own minima or saddles. HSE06's rVV10 has our DFT code's own fitted damping. RPBE has no dispersion. Each value under energies includes the change that r²SCAN+rVV10 gave on a shifted 4×4 k-mesh. The periodic cell is neutral, with one guest, and the sheet free-standing, with no substrate, metal film or field. Energies are static, with no zero-point or thermal terms, and with collinear spin and no spin–orbit coupling.", "search": "The learned potential PET-MAD-S 1.6 proposed the structures: it dropped the atom on up to ten spots of each face (or of one, where they're alike) and put it at 16 random places in the sheet, all within 2.3 Å of the defect's middle, and relaxed 15 ways through, of which 1 had its minima relaxed in DFT. The minima and tops given here were then relaxed in r²SCAN+rVV10, with every atom free and the cell fixed, the tops by a climbing elastic band. The atom was also dropped into the widest channel in r²SCAN+rVV10 itself. The path is the lowest over all those hops, which may be joined through copies by symmetry. Hops that looked far lower than the highest weren't climbed. No path was tried on which the atom stays behind in place of one of the sheet's, so a lower route may exist.", "lab_check": "The barriers are unchecked, as we found no measured one for a metal's passage through a known opening. Against related measurements, mostly on supported sheets or bulk crystals, r²SCAN+rVV10 missed two of our marks. Taking a top under the free atom's energy plus 0.3 eV as passable, it gave 4 of 5 reported outcomes (3 of them inferred with DFT's help), but not the only one that was blocked, Au at bilayer silica. For K on graphene it gave a binding 46% (0.46 eV) stronger, and a height just over 7% lower, than those on graphite, against marks of 25% and 7%. It met our marks on 6 bond lengths in graphene's holes (1.2% off on average; 4 are EXAFS fits of N-doped carbon powders) and on adatoms' sites and magnetism (5 of 6 right, but not Co's site).", "known_errors": "The search can miss a lower path or minimum. A second one, with other random starts and twice the effort, moved 5 of 58 random cases' barriers by over 0.1 eV: one down by 0.4 eV (53%), and four up by 8 to 14%. Another learned potential led DFT to a barrier over 0.1 eV lower in 2 of 27 (by 4 to 5%), and to such a deeper minimum in 1 of 28 (by 7% of its binding). Cells about twice as large moved 10 barriers by 0.05 eV on average (1.5% of their mean, but 45% of the smallest), and their binding energies by up to 7%, though the cases that depend most on the k-mesh weren't among them. In 4 cases VASP, on the same structures, differed by up to 0.02 eV in the barrier (at most 8%) and up to 0.13 eV in the binding energy (29% of that one).", "definitions": "A minimum counts if the guest has pulled none of the sheet's atoms from its place and lies within 3.1 Å of the defect's axis, or else only where no other was found. A landing is the lowest such one that an atom dropped from that side relaxed into, which can lie within the sheet, or at which the proposed paths stopped at over 0.5 Å from the middle on that side, if the way from there has the same top. A barrier is the path's top over that landing, so it leaves out the energy to get away again afterwards. The binding energy is the free atom's and the empty sheet's, less that of the deepest minimum that counts, which needn't lie on the path. A height is over the sheet's middle plane, as that lies about the atom. The solid metal is bcc Cs.", "empty_sheet": {"cell": "C71", "unstrained_lattice_constant_A": 2.455, "faces_are_alike": true, "widest_straight_channel_radius_to_the_nuclei_A": 1.4, "buckling_A": 0.01, "cell_moment_muB": {"r²SCAN+rVV10": 2.0, "HSE06+rVV10": 2.0, "rev-vdW-DF2": 1.86, "RPBE": 1.96}, "work_function_of_the_upper_face_eV": 4.51, "about": "This is the lowest form that was found from starts near the plain cut. One whose atoms have hopped to other sites could be lower.", "largest_move_as_the_opening_relaxed_A": 0.2}, "free_atom_moment_muB": {"r²SCAN+rVV10": 1.0, "HSE06+rVV10": 1.0, "rev-vdW-DF2": 1.0, "RPBE": 1.0}, "energies": {"barrier_from_above_eV": {"r²SCAN+rVV10": 10.75, "HSE06+rVV10": 11.13, "rev-vdW-DF2": 10.22, "RPBE": 10.21}, "binding_energy_eV": {"r²SCAN+rVV10": 2.78, "HSE06+rVV10": 2.82, "rev-vdW-DF2": 2.6, "RPBE": 2.18}, "top_over_the_free_atom_eV": {"r²SCAN+rVV10": 7.97, "HSE06+rVV10": 8.31, "rev-vdW-DF2": 7.61, "RPBE": 8.03}, "deepest_minimum_over_the_solid_metal_eV": {"r²SCAN+rVV10": -2.01}, "top_over_the_solid_metal_eV": {"r²SCAN+rVV10": 8.74}, "deepest_minimum_over_an_adatom_on_the_perfect_sheet_eV": {"r²SCAN+rVV10": -1.04, "HSE06+rVV10": -1.17, "rev-vdW-DF2": -1.07, "RPBE": -1.08}, "top_over_an_adatom_on_the_perfect_sheet_eV": {"r²SCAN+rVV10": 9.71, "HSE06+rVV10": 9.96, "rev-vdW-DF2": 9.14, "RPBE": 9.13}}, "agreement": {"barrier_from_above": "The 4 functionals span 0.92 eV (9% of r²SCAN+rVV10's value), and agree on the sign.", "binding_energy": "The 4 functionals span 0.64 eV (23% of r²SCAN+rVV10's value), and agree on the sign.", "top_over_the_free_atom": "The 4 functionals span 0.70 eV (9% of r²SCAN+rVV10's value), and agree on the sign."}, "rates": {"about": "log₁₀ of the passages a second of an atom at the upper landing, by Arrhenius's law with an assumed, and not calculated, attempt frequency of 10¹³ per second. It leaves out getting away on the far side, and the atom's leaving by easier ways.", "at_100_C": {"r²SCAN+rVV10": -132.2, "HSE06+rVV10": -137.3, "rev-vdW-DF2": -125.0, "RPBE": -124.9, "spread_in_decades": 12.4}, "at_400_C": {"r²SCAN+rVV10": -67.5, "HSE06+rVV10": -70.3, "rev-vdW-DF2": -63.5, "RPBE": -63.4, "spread_in_decades": 6.9}}, "landing_from_above": {"height_A": 2.78, "nearest_neighbours_A": {"C": [3.07, 3.24, 3.27, 3.36]}, "guest_hirshfeld_moment_muB": 0.01, "guest_bader_charge_e": 0.89, "largest_move_of_a_sheet_atom_A": 0.33, "cell_moment_muB": {"r²SCAN+rVV10": 1.0, "HSE06+rVV10": 1.0, "rev-vdW-DF2": 1.0, "RPBE": 1.0}, "work_function_of_the_upper_face_eV": 2.87}, "top_of_the_path": {"height_A": -0.66, "nearest_neighbours_A": {"C": [2.27, 2.33, 2.52, 2.75, 2.89, 2.9, 2.97, 2.98, 2.99, 3.15, 3.25, 3.34]}, "guest_hirshfeld_moment_muB": 0.12, "guest_bader_charge_e": 0.99, "sheet_bonds_opened": ["C–C from 1.46 to 4.27 Å", "C–C from 1.41 to 2.16 Å"], "sheet_bonds_made": ["C–C from 2.38 to 1.49 Å"], "largest_move_of_a_sheet_atom_A": 3.2, "cell_moment_muB": {"r²SCAN+rVV10": 1.0, "HSE06+rVV10": 1.0, "rev-vdW-DF2": 1.0, "RPBE": 1.0}, "work_function_of_the_upper_face_eV": 4.25, "energy_of_bending_the_sheet_alone_eV": 8.61}, "path": {"about": "From above to below, in r²SCAN+rVV10, without the finer mesh. Energies count from the landing from above, and the images' include the smearing's entropy.", "steps": [{"minimum_eV": 0.0, "height_A": 2.78, "nearest_neighbours_A": {"C": [3.07, 3.24, 3.27, 3.36]}}, {"hop": "climbed", "top_eV": 10.76, "images_height_A": [2.78, 2.89, 2.85, 2.61, -0.66, -2.85, -2.96, -2.94, -2.93], "images_eV": [0.0, 0.68, 5.14, 6.97, 10.76, 4.92, 3.71, 4.66, 3.55], "images_cell_moment_muB": [1.0, 1.0, 1.0, 1.0, 1.0, 1.0, 1.0, 1.0, 1.0], "its_dips_relaxed": [{"minimum_eV": 3.55, "height_A": -2.93, "nearest_neighbours_A": {"C": [3.04, 3.12, 3.26]}}]}, {"minimum_eV": 3.55, "height_A": -2.93, "nearest_neighbours_A": {"C": [3.04, 3.13, 3.23]}}, {"hop": "not climbed, as it looked far lower than the highest"}, {"minimum_eV": 0.0, "height_A": -2.78, "nearest_neighbours_A": {"C": [3.07, 3.26, 3.27, 3.36, 3.37]}}, {"hop": "not climbed, as it looked far lower than the highest"}, {"minimum_eV": 0.0, "height_A": -2.78, "nearest_neighbours_A": {"C": [3.07, 3.24, 3.27, 3.36]}}], "crosses_this_far_from_the_axis_A": 0.6}, "structures": {"about": "Cartesian positions in Å, from r²SCAN+rVV10, of the guest and of 24 of the sheet's atoms about its way.", "cell": [[14.728, 0.0, 0.0], [-7.364, 12.755, 0.0], [0.0, 0.0, 14.0]], "empty": ["C 1.19 -0.51 0.00", "C -1.14 1.99 0.00", "C 0.15 1.29 0.00", "C -1.18 3.46 0.00", "C 1.15 -1.98 0.00", "C 2.40 -2.75 0.00", "C 2.46 0.05 0.00", "C 3.68 -0.68 0.00", "C 1.28 2.10 0.00", "C 2.53 1.46 0.00", "C 0.02 4.21 0.00", "C 1.25 3.53 0.00", "C 3.66 -2.09 0.00", "C 3.73 2.15 0.00", "C -3.73 -0.74 0.00", "C -3.72 -2.15 0.00", "C -2.50 -2.86 0.00", "C -2.50 -0.04 0.00", "C -1.37 -0.79 0.00", "C -3.65 2.10 0.00", "C -2.43 1.38 0.00", "C 0.00 -4.21 0.00", "C -1.28 -2.15 0.00", "C -0.02 -2.79 0.00"], "landing_from_above": ["Cs -0.76 -0.37 2.65", "C 1.14 -0.44 -0.01", "C -1.12 1.95 -0.03", "C 0.19 1.21 -0.01", "C -1.17 3.43 0.02", "C 1.13 -1.95 -0.03", "C 2.39 -2.73 0.02", "C 2.46 0.07 0.03", "C 3.67 -0.67 0.05", "C 1.29 2.09 0.03", "C 2.54 1.47 0.05", "C 0.02 4.20 0.04", "C 1.25 3.51 0.05", "C 3.65 -2.08 0.04", "C 3.74 2.16 0.07", "C -3.73 -0.74 -0.13", "C -3.73 -2.15 -0.11", "C -2.51 -2.87 -0.13", "C -2.50 -0.04 -0.21", "C -1.38 -0.80 -0.34", "C -3.65 2.10 -0.03", "C -2.42 1.37 -0.09", "C 0.00 -4.21 -0.03", "C -1.29 -2.15 -0.21", "C -0.03 -2.78 -0.09"], "top_of_the_path": ["Cs -0.11 0.60 -1.14", "C 1.53 -0.98 -1.18", "C -1.46 2.17 -0.10", "C 2.10 1.96 -2.45", "C -1.32 3.55 -0.15", "C 1.25 -2.16 -0.49", "C 2.46 -2.87 -0.14", "C 2.68 -0.16 -1.00", "C 3.76 -0.78 -0.33", "C 1.39 2.80 -1.80", "C 2.81 1.24 -1.36", "C -0.08 4.28 -0.36", "C 1.16 3.73 -0.84", "C 3.69 -2.17 -0.07", "C 3.73 2.06 -0.64", "C -3.76 -0.73 0.50", "C -3.73 -2.15 0.42", "C -2.50 -2.85 0.26", "C -2.53 -0.02 0.49", "C -1.40 -0.80 0.52", "C -3.78 2.14 0.43", "C -2.55 1.44 0.32", "C -0.03 -4.23 -0.02", "C -1.25 -2.13 0.18", "C -0.02 -2.81 -0.14"]}, "run_times": ["relaxation with r²SCAN+rVV10 in our DFT code (2 atoms): 4 s on 8 vCPUs (AMD EPYC).", "starting structures, relaxed by the learned potential PET-MAD-S 1.6 (71 atoms): 60 s on 4 vCPUs (AMD EPYC).", "r²SCAN+rVV10 relaxations in our DFT code, with searches for lower electronic states, 21 runs (71 to 72 atoms): 120 to 320 s each on 16 vCPUs (AMD EPYC).", "a search for resting places and paths, by the learned potential PET-MAD-S 1.6 (72 atoms): 1,439 s on 8 vCPUs (AMD EPYC).", "r²SCAN+rVV10 climbing elastic band in our DFT code, with a search for lower electronic states at its top (72 atoms): 1,510 s on 16 vCPUs (AMD EPYC).", "single points in our DFT code, with searches for lower electronic states, by r²SCAN+rVV10, rev-vdW-DF2, RPBE, 4 runs (1 to 72 atoms): 42 to 338 s each on 16 vCPUs (AMD EPYC).", "HSE06+rVV10 single point in our DFT code, started from r²SCAN+rVV10's, with searches for lower electronic states, 4 runs (1 to 72 atoms): 11 to 26 s each on one H200.", "single points in our DFT code, with searches for lower electronic states, by r²SCAN+rVV10 (71 atoms): 202 s on 16 vCPUs (AMD EPYC).", "r²SCAN+rVV10 relaxation of the solid metal in our DFT code (1 atoms): 24 s on 8 vCPUs (AMD EPYC)."]}